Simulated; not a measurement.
{"formula": "Ag2BeSiSe4", "space_group": "I-4", "property": "elastic stiffness", "method": {"name": "r²SCAN, from the stresses under strains of about 1% with the atoms relaxed, at 0 K", "program": "dft", "known_error": "In our tests of r²SCAN on semiconductors and insulators without moments, the bulk modulus was typically 6% from the measured one (167 crystals), and the shear modulus 4%, mostly too high (57)."}, "notes": ["The constants are the independent ones, in Voigt's notation, with x along a and y in the plane of a and b.", "The first three moduli are a polycrystal's, as Hill's means of Reuss's and Voigt's bounds, and they give the sound speeds and the Debye temperature. The hydrostatic bulk modulus is a single crystal's, in the limit of zero pressure. The minimum conductivity is Cahill's estimate of what vibrations alone would carry in the same solid fully disordered, at high temperature, and isn't the crystal's.", "An elastically stable crystal can still have unstable vibrations.", "The remaining notes are on the crystal's structure and ground state.", "r²SCAN puts Cu's and Ag's filled d levels too high, so such a compound's gap is typically 0.6 to 1.1 eV too narrow, and can close."], "values": {"bulk_modulus_GPa": 61.8, "shear_modulus_GPa": 19.0, "young_modulus_GPa": 51.8, "poisson_ratio": 0.36, "elastically_stable": true, "elastic_constants_GPa": {"C11": 88.0, "C12": 53.3, "C13": 52.2, "C33": 70.1, "C44": 19.7, "C66": 30.8, "C16": 0.3}, "density_g_per_cm3": 5.29, "hydrostatic_bulk_modulus_GPa": 61.3, "bulk_modulus_bounds_GPa": [61.3, 62.4], "shear_modulus_bounds_GPa": [18.1, 19.9], "universal_anisotropy_index": 0.51, "bulk_over_shear_modulus": 3.25, "young_moduli_along_x_y_z_GPa": [44.9, 44.9, 31.5], "linear_compressibilities_along_x_y_z_per_TPa": [4.02, 4.02, 8.28], "longitudinal_sound_speed_km_per_s": 4.06, "transverse_sound_speed_km_per_s": 1.9, "mean_sound_speed_km_per_s": 2.14, "debye_temperature_K": 226, "minimum_lattice_thermal_conductivity_W_per_m_K": 0.55}, "structure": {"cell": {"a": 5.907, "c": 10.243}, "sites": [["Ag", "2a", 0, 0, 0], ["Ag", "2c", 0, 0.5, 0.25], ["Be", "2b", 0, 0, 0.5], ["Si", "2d", 0, 0.5, 0.75], ["Se", "8g", 0.1946, 0.2484, 0.6219]], "relaxed_in": "r²SCAN", "starting_structure": "a calculated one from the Alexandria database"}, "ground_state": {"method": "r²SCAN", "program": "dft", "energy_above_hull_meV_per_atom": 17, "magnetic_order": "none"}, "run_times": {"this_property": ["r²SCAN relaxation in a fixed cell for the elastic constants, 4 runs (8 atoms, 5×5×5 k-mesh): from 12 s (4 steps) to 31 s (6 steps) on 16 vCPUs (AMD EPYC), summing to 84 s.", "r²SCAN relaxation in a fixed cell for the elastic constants (8 atoms, 5×5×5 k-mesh, 1 step): 33 s on 4 vCPUs (Intel Xeon).", "Together these used 25 vCPU-minutes."]}}